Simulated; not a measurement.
{"formula": "Sr2(VO)3(SeO3)5", "space_group": "Pnma", "property": "the band gap in the modified Becke–Johnson potential, a semilocal stand-in for a hybrid", "method": {"name": "the mBJ potential, starting from the crystal as relaxed in r²SCAN+U (U = 1 eV on V)", "program": "VASP 6.6.1", "run_in": "mBJ", "in_general": "Tran and Blaha's potential (2009) is made for gaps. It is self-consistent on the ground state's structure and magnetic order, without spin–orbit coupling. In our tests against measured gaps, it erred by 0.2 eV without bias for 29 common s–p semiconductors, where r²SCAN was 0.55 too low. mBJ averaged 0.7 too low for wide-gap insulators, 0.4 for empty d shells and 1.3 for copper(I). Open d shells can be far off. VASP gives the potential and its levels, and our own scripts find the band edges.", "caveats": ["The authors of mBJ fitted its two parameters to the measured band gaps of 23 solids, and this crystal may have been among them."]}, "structure": {"cell": {"a": 16.825, "b": 10.676, "c": 9.076}, "sites": [["Sr", "4c", 0.1906, 0.25, 0.1056], ["Sr", "4c", 0.2811, 0.25, 0.6421], ["V", "4c", 0.4781, 0.25, 0.5213], ["V", "8d", 0.1591, 0.5072, 0.4666], ["Se", "4c", 0.0615, 0.25, 0.5993], ["Se", "8d", 0.0476, 0.0193, 0.1816], ["Se", "8d", 0.1844, 0.5205, 0.8189], ["O", "4c", 0.0418, 0.25, 0.7785], ["O", "4c", 0.432, 0.25, 0.366], ["O", "8d", 0.0598, 0.1151, 0.0296], ["O", "8d", 0.086, 0.6028, 0.4551], ["O", "8d", 0.0913, 0.6151, 0.1174], ["O", "8d", 0.1231, 0.0855, 0.2795], ["O", "8d", 0.1311, 0.13, 0.5996], ["O", "8d", 0.2164, 0.5667, 0.646], ["O", "8d", 0.2395, 0.62, 0.9191], ["O", "8d", 0.248, 0.1052, 0.8581]], "relaxed_in": "r²SCAN+U (U = 1 eV on V)", "starting_structure": "a measured one from the Crystallography Open Database"}, "values": {"band_gap_in_mBJ_in_eV": 3.45, "excess_of_the_least_direct_gap_over_the_band_gap_in_mBJ_in_eV": 0}, "notes_on_the_results": {"notes": ["Band gap in mBJ, by VASP, on the structure and in the magnetic order that r²SCAN+U gave: 3.45 eV, direct, at Γ. It has no U, but was started by a run in r²SCAN with one, in the ground state's filling of the d orbitals, and kept that filling.", "The potential's strength c, which follows from the cell's mean of |∇ρ|/ρ, is 1.44. Becke and Johnson's own potential has c = 1.", "Band gap in r²SCAN+U itself, by our DFT code in the ground state: 2.42 eV, direct, at Γ.", "Moments within atomic spheres in mBJ: V 0.70 μB (r²SCAN+U has 0.72)."]}, "run_times": {"this_calculation": ["VASP, mBJ ground state and band-edge search, including its r²SCAN+U start, with its SCF unconverged (112 atoms, 8 k-points, spin-polarised): 8.5 h on 60 vCPUs (AMD EPYC).", "VASP, mBJ ground state and band-edge search, including its r²SCAN+U start (112 atoms, 8 k-points, spin-polarised): 4.4 h on 60 vCPUs (AMD EPYC).", "Together these used 777 vCPU-hours."]}}